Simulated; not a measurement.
{"formula": "Ba3Mg2Au4Ga2", "space_group": "P-3m1", "property": "Mössbauer parameters", "of": {"nucleus": "197Au"}, "method": {"name": "r²SCAN", "program": "dft", "known_error": "Those of linear gold(I) were 11 to 38% too small, and those of square-planar gold(III) up to 1.9 mm/s off, most of all where the measured one is near zero."}, "notes": ["Spin–orbit coupling is left out, which can move the gradients at and beside Au. In our tests it moved some heavy elements' by next to nothing, and Bi's in Bi₂Se₃ by over half.", "The line was fitted to shifts from −1.47 to +2.45 mm/s, so one outside that range may be further off."], "caution": "Some of these results are doubtful; see the notes after them.", "structure": {"cell": {"a": 4.59, "c": 16.993}, "sites": [["Ba", "1a", 0, 0, 0], ["Ba", "2c", 0, 0, 0.2737], ["Mg", "2d", "1/3", "2/3", 0.443], ["Au", "2d", "1/3", "2/3", 0.1375], ["Au", "2d", "1/3", "2/3", 0.6019], ["Ga", "2d", "1/3", "2/3", 0.8626]], "relaxed_in": "r²SCAN", "starting_structure": "a calculated one from the Alexandria database"}, "values": {"sites": {"Au1": {"isomer_shift_mm_per_s": null, "quadrupole_splitting_mm_per_s": 3.8, "Vzz_1e21_V_per_m2": 35.9, "asymmetry": 0, "Vzz_axis": "along c"}, "Au2": {"isomer_shift_mm_per_s": null, "quadrupole_splitting_mm_per_s": 0.81, "Vzz_1e21_V_per_m2": 7.61, "asymmetry": 0, "Vzz_axis": "along c (towards a neighbouring Mg)"}}}, "ground_state": {"method": "r²SCAN", "program": "dft", "energy_above_hull_meV_per_atom": 91, "magnetic_order": "none", "kind_of_order_is_decided_in_this_method": false}, "notes_on_the_results": {"notes": ["The parameters are for atoms at rest. Velocities are for the γ ray of 77.3 keV. The splitting has the sign of eQVzz, for the ground level's tabulated quadrupole moment Q of +547 mb (Stone, IAEA, INDC(NDS)-0833, 2021). A site's number counts its element's sites in the structure's order.", "At Au1 the isomer shift comes out as +5.33 mm/s.", "At Au2 the isomer shift comes out as +7.52 mm/s.", "At Au2, a coarser mesh of k-points changes the quadrupole splitting by 0.08 mm/s.", "By Löwdin's projections in the DFT code, Au1's d orbitals hold 9.62 electrons, and dxy + dx²−y² − (dxz + dyz)/2 − dz² is −0.05, with z along the axis of Vzz; Au2's d orbitals hold 9.81 electrons, and dxy + dx²−y² − (dxz + dyz)/2 − dz² is +0.01, with z along the axis of Vzz. These counts move charge from anions to cations, so they compare only between sites with like neighbours, and to about 0.03 electron. A positive imbalance makes Vzz more positive, but uneven p orbitals, which aren't counted, often outweigh it.", "The isomer shift is against a source in Pt, from the density at the nucleus by a straight line that is fitted to the measured shifts of 12 sites. It misses those by nearly a fifth of their range, so the shift isn't given as a value.", "The remaining notes are on the crystal's structure and ground state.", "The magnetic order is undecided, since the lowest states are too close to rank with confidence."]}, "run_times": {"this_property": ["r²SCAN single point with electric field gradients (11 atoms, 784 k-points): 1.7 min on 4 vCPUs (Intel Xeon).", "r²SCAN single point with electric field gradients on a coarser k-mesh as a check (11 atoms, 363 k-points): 22 s on 4 vCPUs (Intel Xeon).", "r²SCAN single point (11 atoms, 363 k-points): 42 s on 4 vCPUs (AMD EPYC).", "Together these used 11 vCPU-minutes."]}}